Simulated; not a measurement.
{"material": "amorphous SiO₂/largely crystalline HfO₂ with an oxide layer of 50% Nd and 50% W", "family": "dipole layers between amorphous silica and largely crystalline hafnia", "design": {"dopant": "W", "codopant": "Nd", "share": 50}, "added_cations_1e14_per_cm2": {"Nd": 3.63, "W": 3.63}, "method": "Learned potentials made this structure. NEP89 quenched the two films, and PET-MAD relaxed them, and then, with every mass set to 25 u, melted the middle of the stack at 5000 K, held it at 3200 K for 4.5 ps, cooled it to 1400 K in 9 ps and then to 100 K, and relaxed it. r²SCAN in our DFT code at 500 eV (PAW, Γ point, dipole correction) then relaxed it for up to 12 steps, towards 0.12 eV/Å. Atoms tagged 0 stayed where the potentials put them, and those tagged 2 moved as one body. The undoped stacks' and crystalline oxides' values were calculated beforehand in our DFT code, with the same PAW files. A threshold shift is the vacuum step of a blank, which is the same stack with a layer of HfO₂, less this stack's. The learned potential is poor for open 4f shells, so it melted La in place of Nd, and only the DFT relaxation tells the two apart. There Nd is trivalent, with its 4f electrons held in the core, so their levels are left out of the gap.", "check_against_measurements": "This method missed its check: for six elements, differences between mean shifts were 0.32 V off, where 0.25 was allowed and predicting no change gives 0.44. That supports a large change's direction, and not its size. The other quantities are unchecked. No measured shift was compared for Nd. No measured shift was compared for W.", "limits": "There is no silicon channel, gate metal or fixed charge, and the layer was put at the interface by hand. The potentials have no explicit long-range electrostatics. PET-MAD's energies favour large dipoles more than r²SCAN's do, so it probably exaggerates differences between layers. The slab's free faces can set its gap. The melt's height is fixed by an assumed volume for each oxide, which the added thickness mostly repeats.", "note": "This is one small glass. Its step scatters from glass to glass by 0.6 to 1.2 V, depending on the layer, so only the mean of many is a prediction. A state's shares are as our DFT code divides it among the atoms, and another division would give other shares.", "caution": "Some of these results are doubtful; see the notes after them.", "zero_of_the_shifts": "The blank only adds HfO₂ to HfO₂, which should shift nothing, yet its vacuum step lies 0.26 ± 0.05 V from that of the stack with no layer, for an unknown cause. So the zero of these shifts is unsure by about that much, and those from the blank were mostly more negative than the measured ones.", "threshold_shift_of_all_cells_V": {"mean": -0.322, "standard_error": 0.081, "cells": 128, "mean_from_the_stack_with_no_layer": -0.058}, "r2SCAN": {"vacuum_step_hafnia_less_silica_eV": -0.818, "slab_gap_eV": 3.218, "highest_filled_state_shares": {"O": 0.96, "Si": 0.01, "Hf": 0.03, "Nd": 0.0, "W": 0.0}, "lowest_empty_state_shares": {"O": 0.4, "Si": 0.03, "Hf": 0.0, "Nd": 0.0, "W": 0.56}, "threshold_shift_V": -0.682, "largest_force_left_eV_per_angstrom": 0.102, "dopants": {"Nd": {"effective_coordination_number": 5.27, "oxygen_bond_angstrom": 2.385, "share_of_its_oxygens_on_Si": 0.25, "share_of_its_oxygens_on_Hf": 0.5}, "W": {"effective_coordination_number": 4.7, "oxygen_bond_angstrom": 1.838, "share_of_its_oxygens_on_Si": 0.26, "share_of_its_oxygens_on_Hf": 0.42}}, "Si_O_Si_bridges": 41, "oxygens_on_one_Si": 13, "O_O_bonds": 0}, "structure_from_the_learned_potentials": {"cell_angstrom": [10.5, 10.5, 30.0], "elements": "O Si O O O O Si O O O Si O O O Si O O Si O Si O Si O O O Si O Si Si O Si Si O O O O Si O O O O O Si O O O O O Si Si Si Si O O O O O O O O Si O O Si Si Si O O Si O Si O O Hf O Hf Hf Hf Hf O Hf O Hf Hf O O Hf O Hf O Hf O Hf O O Hf O O O Hf O Hf O O O O O O O O O O Hf O O O O O O O O O O O Hf Hf Hf O Hf O O Hf O O O O Hf O Hf O Hf O O O O O O O O O Nd O O W O W Nd O O W O Nd Nd O O O W O O O", "tags": "01010000100110100100010101110100001000111101111011010101101111101001001111221122122112121211222211111221222112212122211112221221111212111222212111111111111111111111111111", "positions_angstrom": [[2.121, 7.28, 5.219], [7.212, 8.671, 9.692], [10.264, 1.556, 7.954], [0.3, 1.72, 12.676], [2.691, 8.242, 7.708], [8.355, 8.876, 6.773], [4.831, 10.38, 6.102], [0.05, 10.174, 5.993], [3.428, 9.815, 12.508], [6.27, 8.581, 8.341], [0.687, 0.964, 6.73], [1.375, 10.497, 11.13], [1.238, 2.441, 10.063], [10.127, 7.461, 5.59], [2.327, 6.992, 10.848], [0.096, 8.623, 8.005], [5.405, 4.219, 6.368], [4.466, 5.323, 9.949], [1.073, 3.748, 7.558], [0.381, 2.865, 8.713], [3.674, 9.359, 5.524], [8.915, 4.31, 10.619], [3.021, 3.514, 5.695], [9.361, 5.841, 10.651], [0.8, 4.905, 5.235], [5.988, 3.218, 10.967], [5.607, 2.88, 12.499], [4.112, 8.964, 13.795], [0.868, 6.426, 5.802], [4.628, 3.776, 10.289], [1.425, 3.586, 5.983], [3.498, 0.993, 8.325], [4.831, 1.484, 5.628], [4.603, 10.494, 7.695], [7.589, 10.163, 10.145], [6.742, 6.724, 6.611], [9.913, 8.779, 6.543], [4.023, 2.496, 7.927], [3.519, 0.491, 9.881], [9.595, 3.718, 11.94], [8.637, 7.928, 9.479], [7.287, 4.185, 10.699], [6.857, 8.356, 6.855], [4.923, 6.094, 11.298], [2.014, 6.795, 12.356], [9.57, 3.654, 9.288], [6.35, 1.847, 10.19], [1.055, 6.288, 7.421], [7.22, 5.2, 14.136], [5.967, 7.024, 12.1], [1.317, 7.613, 8.311], [9.698, 7.378, 10.563], [0.813, 2.128, 5.58], [3.067, 7.015, 20.176], [2.126, 0.716, 7.472], [3.039, 8.409, 10.422], [8.897, 1.148, 14.571], [6.137, 9.443, 5.859], [0.631, 5.947, 14.832], [0.886, 7.275, 9.897], [2.883, 9.929, 10.941], [7.86, 3.711, 13.827], [2.85, 1.912, 12.182], [5.452, 5.758, 6.982], [6.96, 0.717, 11.175], [3.242, 7.932, 6.19], [4.287, 6.706, 6.375], [2.921, 5.846, 9.847], [4.372, 2.923, 6.384], [5.309, 5.519, 8.588], [1.416, 1.626, 11.493], [5.123, 7.807, 13.252], [6.216, 9.653, 18.807], [0.27, 9.435, 18.221], [2.573, 3.408, 22.76], [4.324, 4.822, 23.246], [6.854, 1.042, 18.806], [9.881, 6.913, 20.975], [4.323, 10.07, 23.26], [6.078, 5.934, 22.966], [9.664, 1.146, 20.745], [9.572, 3.404, 22.764], [0.823, 4.82, 23.246], [4.13, 5.669, 19.175], [0.507, 8.178, 20.016], [2.573, 0.682, 22.964], [6.26, 3.449, 20.709], [4.322, 8.696, 24.731], [9.646, 1.679, 16.426], [7.819, 3.447, 24.719], [2.493, 8.794, 20.52], [5.659, 7.079, 19.791], [9.574, 2.154, 24.348], [2.572, 8.656, 22.776], [4.32, 3.45, 24.717], [0.824, 10.068, 23.26], [7.704, 4.837, 21.151], [5.26, 1.905, 19.841], [10.352, 3.366, 17.42], [4.49, 1.368, 13.186], [6.031, 4.597, 19.083], [7.825, 4.82, 23.25], [0.823, 6.254, 24.777], [4.397, 4.091, 17.264], [4.324, 1.011, 24.776], [6.07, 3.41, 22.762], [6.071, 8.658, 22.776], [2.352, 9.45, 18.587], [9.463, 5.812, 19.335], [0.824, 1.01, 24.778], [0.826, 3.449, 24.717], [2.658, 1.857, 17.682], [2.574, 7.401, 24.355], [7.762, 10.208, 21.155], [7.829, 6.254, 24.78], [9.573, 0.677, 22.969], [6.075, 0.682, 22.966], [0.443, 2.591, 20.138], [9.516, 0.208, 19.036], [4.325, 9.663, 21.065], [0.884, 10.48, 21.176], [9.575, 5.932, 22.962], [9.571, 8.654, 22.775], [4.323, 6.255, 24.775], [6.284, 8.816, 20.665], [7.822, 10.068, 23.262], [6.074, 2.158, 24.347], [4.66, 10.217, 14.642], [0.501, 4.44, 19.231], [7.903, 2.194, 20.166], [10.167, 3.236, 14.941], [2.574, 2.159, 24.346], [7.912, 1.586, 17.25], [2.572, 5.934, 22.961], [4.092, 6.834, 17.425], [9.119, 8.381, 14.813], [7.399, 6.027, 19.392], [7.824, 1.009, 24.781], [9.575, 7.4, 24.355], [0.824, 8.696, 24.731], [6.075, 7.403, 24.357], [4.412, 4.399, 21.081], [7.819, 8.694, 24.733], [0.896, 5.596, 17.447], [3.071, 8.191, 14.778], [0.322, 0.115, 16.62], [9.918, 8.18, 11.884], [7.993, 7.562, 20.659], [2.279, 3.947, 15.719], [7.124, 6.139, 12.784], [0.617, 8.154, 13.795], [6.65, 8.518, 16.07], [6.504, 8.016, 10.974], [9.136, 2.424, 13.296], [5.756, 5.098, 14.75], [0.652, 4.569, 15.973], [3.82, 5.839, 15.38], [2.505, 4.317, 19.237], [5.276, 1.221, 17.284], [8.157, 7.603, 16.162], [8.146, 1.468, 12.063], [4.506, 9.152, 17.152], [2.9, 2.41, 20.5], [8.257, 5.974, 15.123], [7.516, 6.435, 17.477], [5.86, 0.197, 12.203], [4.034, 2.432, 16.766], [0.648, 5.278, 21.142], [4.083, 2.288, 14.961], [9.439, 8.198, 17.387]]}, "structure_after_r2SCAN": {"cell_angstrom": [10.5, 10.5, 30.0], "elements": "O Si O O O O Si O O O Si O O O Si O O Si O Si O Si O O O Si O Si Si O Si Si O O O O Si O O O O O Si O O O O O Si Si Si Si O O O O O O O O Si O O Si Si Si O O Si O Si O O Hf O Hf Hf Hf Hf O Hf O Hf Hf O O Hf O Hf O Hf O Hf O O Hf O O O Hf O Hf O O O O O O O O O O Hf O O O O O O O O O O O Hf Hf Hf O Hf O O Hf O O O O Hf O Hf O Hf O O O O O O O O O Nd O O W O W Nd O O W O Nd Nd O O O W O O O", "tags": "01010000100110100100010101110100001000111101111011010101101111101001001111221122122112121211222211111221222112212122211112221221111212111222212111111111111111111111111111", "positions_angstrom": [[2.121, 7.28, 5.219], [7.214, 8.76, 9.684], [10.264, 1.556, 7.954], [0.291, 1.77, 12.654], [2.691, 8.242, 7.708], [8.355, 8.876, 6.773], [4.831, 10.38, 6.102], [0.05, 10.174, 5.993], [3.441, 9.874, 12.476], [6.27, 8.581, 8.341], [0.687, 0.964, 6.73], [1.376, 10.526, 11.127], [1.25, 2.451, 10.04], [10.127, 7.461, 5.59], [2.357, 7.048, 10.819], [0.096, 8.623, 8.005], [5.405, 4.219, 6.368], [4.476, 5.376, 9.954], [1.073, 3.748, 7.558], [0.381, 2.865, 8.713], [3.674, 9.359, 5.524], [8.927, 4.351, 10.593], [3.021, 3.514, 5.695], [9.354, 5.884, 10.496], [0.8, 4.905, 5.235], [5.994, 3.288, 10.978], [5.607, 2.963, 12.516], [4.138, 9.046, 13.744], [0.868, 6.426, 5.802], [4.617, 3.84, 10.329], [1.425, 3.586, 5.983], [3.498, 0.993, 8.325], [4.831, 1.484, 5.628], [4.603, 10.494, 7.695], [7.587, 10.262, 10.105], [6.742, 6.724, 6.611], [9.913, 8.779, 6.543], [4.023, 2.496, 7.927], [3.532, 0.534, 9.877], [9.649, 3.829, 11.917], [8.634, 8.019, 9.472], [7.296, 4.238, 10.69], [6.857, 8.356, 6.855], [4.954, 6.184, 11.268], [2.1, 6.864, 12.332], [9.559, 3.639, 9.276], [6.328, 1.919, 10.194], [1.055, 6.288, 7.421], [7.318, 5.385, 14.089], [5.999, 7.116, 12.071], [1.317, 7.613, 8.311], [9.695, 7.417, 10.524], [0.813, 2.128, 5.58], [3.196, 7.506, 20.004], [2.126, 0.716, 7.472], [3.047, 8.469, 10.385], [8.896, 1.333, 14.598], [6.137, 9.443, 5.859], [0.621, 6.12, 14.561], [0.906, 7.304, 9.889], [2.885, 9.977, 10.921], [7.912, 3.864, 13.798], [2.852, 1.96, 12.133], [5.452, 5.758, 6.982], [6.972, 0.799, 11.172], [3.242, 7.932, 6.19], [4.287, 6.706, 6.375], [2.94, 5.904, 9.816], [4.372, 2.923, 6.384], [5.309, 5.519, 8.588], [1.404, 1.663, 11.484], [5.146, 7.87, 13.247], [6.299, 10.05, 18.572], [0.471, 9.822, 17.916], [2.683, 3.891, 22.509], [4.434, 5.305, 22.995], [6.761, 1.472, 18.564], [10.004, 7.416, 20.746], [4.433, 10.553, 23.008], [6.188, 6.417, 22.714], [9.772, 1.598, 20.429], [9.682, 3.888, 22.513], [0.933, 5.303, 22.995], [4.216, 6.118, 19.037], [0.636, 8.669, 19.774], [2.683, 1.165, 22.712], [6.348, 3.872, 20.467], [4.432, 9.179, 24.48], [9.731, 1.918, 16.447], [7.93, 3.93, 24.468], [2.626, 9.292, 20.28], [5.77, 7.539, 19.547], [9.684, 2.637, 24.097], [2.683, 9.139, 22.525], [4.43, 3.933, 24.466], [0.934, 10.551, 23.008], [7.803, 5.247, 20.91], [5.23, 2.387, 19.621], [10.391, 3.718, 17.295], [4.477, 1.459, 13.159], [6.104, 5.038, 18.874], [7.935, 5.303, 22.998], [0.933, 6.737, 24.526], [4.498, 4.32, 17.019], [4.434, 1.494, 24.525], [6.181, 3.893, 22.511], [6.181, 9.141, 22.525], [2.551, 9.817, 18.3], [9.563, 6.296, 19.143], [0.934, 1.493, 24.527], [0.936, 3.932, 24.466], [2.604, 2.302, 17.761], [2.684, 7.884, 24.104], [7.903, 10.661, 20.859], [7.939, 6.737, 24.528], [9.683, 1.16, 22.717], [6.186, 1.166, 22.714], [0.51, 3.106, 19.992], [9.892, 0.858, 18.574], [4.453, 10.138, 20.827], [0.994, 10.966, 20.907], [9.685, 6.415, 22.71], [9.682, 9.137, 22.523], [4.434, 6.738, 24.524], [6.411, 9.247, 20.433], [7.932, 10.551, 23.01], [6.184, 2.641, 24.095], [4.686, 10.288, 14.61], [0.571, 4.912, 19.022], [7.939, 2.592, 19.876], [10.263, 3.384, 14.848], [2.684, 2.642, 24.094], [7.889, 1.938, 17.062], [2.682, 6.418, 22.71], [4.191, 7.134, 17.235], [9.267, 8.576, 14.661], [7.494, 6.453, 19.215], [7.934, 1.492, 24.53], [9.685, 7.884, 24.104], [0.934, 9.179, 24.48], [6.185, 7.886, 24.106], [4.498, 4.86, 20.861], [7.929, 9.177, 24.482], [0.885, 5.974, 17.182], [3.058, 8.294, 14.688], [0.505, 0.374, 16.262], [9.957, 8.205, 11.838], [8.087, 7.998, 20.482], [2.336, 4.254, 15.612], [7.206, 6.27, 12.693], [0.732, 8.283, 13.663], [6.776, 8.798, 15.905], [6.477, 8.156, 10.967], [9.148, 2.537, 13.288], [5.843, 5.291, 14.667], [0.665, 4.832, 15.783], [3.914, 6.045, 15.288], [2.572, 4.829, 19.017], [5.161, 1.469, 17.102], [8.282, 7.893, 16.02], [8.152, 1.571, 12.045], [4.66, 9.417, 16.967], [2.951, 2.933, 20.285], [8.381, 6.191, 15.005], [7.664, 6.688, 17.286], [5.864, 0.276, 12.19], [3.911, 2.703, 16.651], [0.774, 5.797, 20.91], [3.816, 2.326, 14.873], [9.466, 8.642, 17.266]]}, "notes_on_the_results": {"known_limit": "Where our DFT code holds a lanthanide's 4f shell in the core, it uses pslibrary's PAW files with an added f projector. That projector was set by agreement with VASP, so a repeat in VASP isn't wholly independent. "}, "run_times": ["melt and quench of 2 cells with the learned potential PET-MAD, 64 runs (170 atoms): 2,180 to 5,684 s each on 4 vCPUs (AMD EPYC, Intel Xeon).", "r²SCAN relaxation in our DFT code, 128 runs (170 atoms): 143 to 1,262 s each on 16 vCPUs (AMD EPYC, Intel Xeon).", "HSE06 single point in our DFT code, 4 runs (170 atoms): 430 to 771 s each on 16 vCPUs (AMD EPYC, Intel Xeon)."]}